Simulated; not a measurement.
{"formula": "K2TiOSe2", "space_group": "C2/m", "property": "refractive index and optical absorption", "method": {"name": "r²SCAN+rVV10 by independent particles, moved to HSE06's gap, without excitons, local fields, phonons or spin–orbit coupling", "program": "dft", "known_error": "In our tests on 54 crystals with direct gaps over 1.2 eV, it missed the refractive index measured below the gap by 3% on average, while Abbe numbers were about a quarter too high, and absorption near the edge was often only half the measured."}, "notes": ["The onsets share the error of HSE06's gap. In our tests on 25 oxides of early transition metals to which it gave 2 to 4 eV, HSE06 missed the measured gap, mostly an edge of absorption, by 0.4 eV on average, and was usually too wide.", "Coordinates of k are in the reciprocal axes of the conventional cell.", "The remaining notes are on the crystal's structure and ground state.", "The gap in r²SCAN+rVV10 is typically 20 to 30% too narrow, by our tests."], "structure": {"cell": {"a": 14.321, "b": 6.546, "c": 9.668, "beta": 130.38}, "sites": [["K", "4i", 0.0689, 0, 0.3249], ["K", "4i", 0.3317, 0, 0.2095], ["Ti", "4i", 0.3873, 0, 0.8341], ["O", "4g", 0, 0.307, 0], ["Se", "4i", 0.1992, 0, 0.7772], ["Se", "4i", 0.3721, 0, 0.5771]], "relaxed_in": "r²SCAN+rVV10", "starting_structure": "a calculated one, made by putting other elements into a structure from the Materials Project or the Crystallography Open Database and relaxing it with the learned potential PET-OMat"}, "values": {"refractive_index_at_long_wavelengths": 1.99, "electronic_permittivity": 3.96, "refractive_index_at_589_nm": 2.11, "refractive_index_at_589_nm_by_polarisation": {"along b": 1.85, "at 59° from a": 2.14, "at 18° from c": 2.31}, "birefringence_at_long_wavelengths": 0.356, "birefringence_at_589_nm": 0.457, "abbe_number": 9.6, "onset_of_direct_absorption_at_1_per_μm_eV": 3.09, "onset_above_band_gap_eV": 0.09, "onset_of_direct_absorption_at_10_per_μm_eV": 3.34, "direct_absorption_at_589_nm_per_μm": 0, "efficiency_of_an_ideal_solar_cell_0.5_μm_thick_by_direct_absorption_percent": 3.5}, "ground_state": {"method": "r²SCAN+rVV10", "program": "dft", "energy_above_hull_meV_per_atom": 82, "magnetic_order": "none"}, "notes_on_the_results": {"notes": ["Every transition is moved up by 0.76 eV, which makes the least direct gap 3.07 eV, as in HSE06. The band gap in HSE06 is 3.00 eV, and without phonons nothing is absorbed between the two.", "The transition across r²SCAN+rVV10's least direct gap, at the zone-boundary point k = (1, 0, 0), is forbidden or nearly so: its Kane energy 2|p|²/m is under 0.01 eV. The first transition at that point whose mean Kane energy is 1 eV or more lies 1.03 eV higher.", "Some polarisation reaches 1 per μm at 3.07 eV, and at 3.18 eV all of them do, a spread of 0.11 eV. The first polarisation lies along b and the last at 16° from a, 90° apart.", "Up to 10 eV, the mean ε₂, smoothed by 0.1 eV, has 9 peaks, of which the lowest in energy and the most prominent are 2.9 at 3.5 eV, 4.5 at 4.2 eV, 3.9 at 6.2 eV and 4.1 at 7.8 eV.", "Sunlight (AM1.5G) offers 1.9 mA/cm² above the band gap of 3.00 eV, of which a film 500 nm thick on a mirror, with no reflection at its front, absorbs 1.4 by direct transitions. With only the radiative loss of a perfect absorber with that gap, a film's efficiency would be 3.5%."]}, "run_times": {"this_property": ["HSE06 single point with band energies (12 atoms, 36 k-points, bands at 3 k-points): 25 s on 16 vCPUs (Intel Xeon).", "r²SCAN+rVV10 single point with independent-particle optics (12 atoms, 45 k-points, 140 bands, k·p interpolation between the k-points): 2.6 min on 4 vCPUs (Intel Xeon).", "r²SCAN+rVV10 single point with independent-particle optics (12 atoms, 45 k-points, 1 k-point for the optics, 33 empty bands): 67 s on 4 vCPUs (Intel Xeon).", "Together these used 21 vCPU-minutes."]}}